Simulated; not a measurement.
{"formula": "Rb3Ti3O(PO4)3(P2O7)", "space_group": "Pca2_1", "property": "a calculation that gave no result", "of": "relaxed structure and ground state", "method": {"name": "r²SCAN", "program": "ABINIT 10.8.3", "in_general": "The crystal is relaxed with density functional theory in ABINIT, a plane-wave PAW code, using r²SCAN, a meta-GGA functional, with spin. DFT starts from a learned potential's guess (PET-MAD or PET-OMat) where that lies near the starting structure, and from the starting structure too where the guess goes far. A few collinear magnetic orders are tried wherever a moment survives, and the relaxation keeps the starting symmetry unless such an order lowers it. All this is at 0 K, for perfectly ordered crystals, without zero-point energy, spin–orbit coupling, a Hubbard U or long-range dispersion forces. ABINIT's PAW files are the JTH set, which was made with PBE."}, "notes": ["Its times may leave out other runs that it had begun."], "structure": {"relaxed_in": null, "starting_structure": "a measured one from the Crystallography Open Database", "before_relaxation": {"space_group": "Pca2_1", "cell": {"a": 18.281, "b": 6.293, "c": 14.773}, "sites": [["Rb", "4a", 0.1493, 0.1345, 0], ["Rb", "4a", 0.1544, 0.1315, 0.5541], ["Rb", "4a", 0.1751, 0.1556, 0.2783], ["Ti", "4a", 0.0444, 0.7429, 0.1531], ["Ti", "4a", 0.051, 0.7427, 0.3904], ["Ti", "4a", 0.1474, 0.7527, 0.7808], ["P", "4a", 0.0018, 0.246, 0.4208], ["P", "4a", 0.0098, 0.7555, 0.6241], ["P", "4a", 0.1029, 0.2556, 0.7772], ["P", "4a", 0.2228, 0.645, 0.1281], ["P", "4a", 0.2265, 0.6449, 0.4366], ["O", "4a", 0.0163, 0.7577, 0.0199], ["O", "4a", 0.0284, 0.7577, 0.5237], ["O", "4a", 0.0357, 0.4382, 0.1477], ["O", "4a", 0.0393, 0.0532, 0.1478], ["O", "4a", 0.0494, 0.4421, 0.396], ["O", "4a", 0.0506, 0.0568, 0.396], ["O", "4a", 0.054, 0.2557, 0.8624], ["O", "4a", 0.0594, 0.2524, 0.6902], ["O", "4a", 0.0672, 0.7606, 0.862], ["O", "4a", 0.071, 0.748, 0.269], ["O", "4a", 0.0819, 0.7624, 0.6776], ["O", "4a", 0.1481, 0.7482, 0.1167], ["O", "4a", 0.1518, 0.4552, 0.78], ["O", "4a", 0.1548, 0.0643, 0.7798], ["O", "4a", 0.1546, 0.7575, 0.4126], ["O", "4a", 0.2128, 0.7625, 0.887], ["O", "4a", 0.2221, 0.4075, 0.1323], ["O", "4a", 0.2277, 0.4116, 0.4312], ["O", "4a", 0.2347, 0.7253, 0.5399], ["O", "4a", 0.2357, 0.7586, 0.7039]]}}, "notes_on_the_results": {"notes": ["Our own script stopped one of ABINIT's runs in the first step of its SCF, because its log had been silent for 30 minutes. It may only have been slow. That is listed as an error, though the stop was ours."]}, "run_times": {"this_calculation": ["The learned potential PET-MAD, first guess at the structure, which DFT may not use (124 atoms): 45 s on 4 vCPUs (AMD EPYC).", "ABINIT, r²SCAN single point, 2 runs (124 atoms): 2.0 h (4 k-points, spin-polarised, light settings) and 4.0 h (12 k-points) on 16 vCPUs.", "The learned potential PET-OMat, finite-difference Hessian to precondition DFT's relaxation (124 atoms): 53 s on 4 vCPUs (AMD EPYC).", "ABINIT, r²SCAN relaxation (124 atoms, 4 k-points, 4 steps): 2.5 h on 32 vCPUs (AMD EPYC).", "ABINIT, r²SCAN single point with band energies, with its SCF unconverged (124 atoms, 6 k-points): 2.7 h on 32 vCPUs (AMD EPYC).", "ABINIT, r²SCAN single point with band energies, unfinished (124 atoms, 12 k-points): 7.3 h on 16 vCPUs (AMD EPYC).", "Together these used 380 vCPU-hours."]}}